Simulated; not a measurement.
{"formula": "BaGa4O7", "space_group": "C2/c", "property": "effective masses", "method": {"name": "r²SCAN without spin–orbit coupling or phonons, as the bare bands' conductivity masses, averaged over each edge's carriers at 300 K", "program": "The DFT code and BoltzTraP2 26.3.1", "known_error": "In our tests against HSE06 with spin–orbit coupling, r²SCAN's mean masses were 8% off for the electrons of 12 semiconductors and 13% off for the holes of nine, which were mostly too light."}, "notes": ["A carrier's mass is the harmonic mean over directions.", "The distance to the next band is the least at one k-point, among the states within 0.1 eV of the edge.", "Values are capped at 50 mₑ. A heavier mass is only rough, and the interpolation's noise can make it far too light.", "Coordinates of k are in the reciprocal axes of the conventional cell.", "The remaining notes are on the crystal's structure and ground state.", "The gap in r²SCAN is typically 20 to 30% too narrow, by our tests."], "values": {"electron_mass_mₑ": 0.38, "electron_masses_by_direction_mₑ": {"at 29° from [101]": 0.37, "across that direction": 0.39}, "electron_density_of_states_mass_mₑ": 0.38, "effective_density_of_conduction_states_at_300_K_per_cm3": 5.8e+18, "conduction_bottom_at": "Γ", "distance_to_the_next_conduction_band_eV": 2.39, "hole_mass_mₑ": 2.5, "hole_masses_by_direction_mₑ": {"along c": 0.84, "along b": "over 50", "normal to the bc plane": "over 50"}, "hole_density_of_states_mass_mₑ": 8.1, "effective_density_of_valence_states_at_300_K_per_cm3": 5.8e+20, "valence_top_at": "zone-boundary point k = (1, 0, 0)", "distance_to_the_next_valence_band_eV": 0.59}, "structure": {"cell": {"a": 13.663, "b": 9.41, "c": 5.786, "beta": 104.59}, "sites": [["Ba", "4e", 0, 0.1914, 0.25], ["Ga", "8f", 0.1211, 0.4362, 0.7788], ["Ga", "8f", 0.1736, 0.0871, 0.7945], ["O", "4e", 0, 0.4774, 0.25], ["O", "8f", 0.1221, 0.0367, 0.0458], ["O", "8f", 0.1274, 0.2585, 0.6693], ["O", "8f", 0.1861, 0.4401, 0.1078]], "relaxed_in": "r²SCAN", "starting_structure": "a calculated one from the Materials Project"}, "ground_state": {"method": "r²SCAN", "program": "dft", "energy_above_hull_meV_per_atom": 23, "magnetic_order": "none"}, "notes_on_the_results": {"notes": ["The valence band comes within 0.02 eV of its top at Γ too.", "Holes, whose edge lies at the zone-boundary point k = (1, 0, 0): 0.84 mₑ along c, 270 along b and 890 normal to the bc plane, with a harmonic mean of 2.51. Their band comes within 0.02 eV of that edge at Γ, where the gap counts as direct. Their density-of-states mass, with all bands and valleys, is 8.12 mₑ. At the edge's own wavevector, the next band lies 0.69 eV lower. Among the states within 0.1 eV of the edge, that vertical distance falls to about 0.59 eV.", "The remaining notes are on the crystal's structure and ground state.", "The crystal lies 23 meV per atom above another structure of this formula, one built by analogy with a form of BaFe₄O₇, in space group P6_3/m."]}, "run_times": {"this_property": ["r²SCAN single point with band energies, 6 runs (24 atoms, 30 k-points): from 11 s (bands at 44 k-points) to 30 s (bands at 320 k-points) on 16 vCPUs (AMD EPYC), summing to 2.2 min.", "BoltzTraP2, band interpolation and Boltzmann transport (24 atoms, 2 bands, 512 irreducible k-points): 21 s on 4 vCPUs (AMD EPYC).", "Together these used 37 vCPU-minutes."]}}